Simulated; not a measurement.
{"formula": "RbF", "space_group": "Fm-3m", "property": "sound speeds, the Debye temperature, and rough estimates of the thermal conductivity", "method": {"name": "Christoffel's equation for sound, starting from the crystal as relaxed in LAK", "program": "VASP 6.6.1", "run_in": "LAK", "by_quantity": ["Debye temperature, longitudinal speed of sound, transverse speed of sound: LAK, from the elastic constants"], "in_general": "The elastic constants, from strained cells in the ground state's own method, give the speeds and the Debye temperature. Cahill's model gives the conductivity of a glass, and Slack's formula a rough one for the crystal, with no scattering calculated and the anharmonicity guessed from Poisson's ratio. In our test on 51 measured crystals, with r²SCAN's elastic constants, Slack's was typically off by a factor of 2.6, either way. The ground state's own program gives the stresses. Our own scripts fit the elastic constants to them, and apply the published formulas.", "as_run": ["The strained cells have a finer grid for the orbitals than the relaxation had (PREC = Accurate)."]}, "values": {"longitudinal_sound_speed_of_a_polycrystal_in_km/s": 3.79, "shear_sound_speed_of_a_polycrystal_in_km/s": 1.99, "Debye_mean_of_the_sound_speeds_in_km/s": 2.14, "highest_sound_speed_in_any_direction_in_km/s": 4.44, "lowest_sound_speed_in_any_direction_in_km/s": 1.54, "acoustic_impedance_of_a_polycrystal_in_MRayl": 15.0, "Debye_temperature_from_the_elastic_constants_in_K": 228, "least_lattice_thermal_conductivity_at_300_K_by_Cahill's_model_in_W/(m_K)": 0.53, "lattice_thermal_conductivity_at_300_K_by_Slack's_formula_in_W/(m_K)": 3.3}, "structure": {"cell": {"a": 5.597}, "sites": [["Rb", "4a", 0, 0, 0], ["F", "4b", 0.5, 0.5, 0.5]], "relaxed_in": "LAK", "starting_structure": "a measured one from the Crystallography Open Database"}, "notes_on_the_results": {"notes": ["Sound, from the elastic constants by VASP's LAK: in a polycrystal 3.79 km/s lengthwise and 1.99 in shear, from a bulk modulus of 35.9 GPa, a shear modulus of 15.6 GPa and a density of 3.96 g/cm³. Its acoustic impedance is 15.0 MRayl.", "The three waves' speeds in km/s are 4.44, 1.54 and 1.54 along a. Over all directions they range from 1.54 to 4.44.", "Debye temperature: 228 K, from a mean speed of 2.14 km/s, which is over the single crystal's directions and weights the slowest waves most.", "Cahill's model gives 0.53 W/(m K) at 300 K for the conductivity that its lattice would have as a glass, which is roughly the least that it could have.", "Slack's formula gives 3.3 W/(m K) at 300 K, for 2 atoms in the primitive cell and a Grüneisen parameter of 1.84, which is only guessed from Poisson's ratio, 0.31. No scattering of phonons was calculated.", "The strained cells have a finer grid for the orbitals than the relaxation had (PREC = Accurate).", "Each strained cell's stress is from a further run on its relaxed atoms, which was restarted until that stress changed by under 0.004 GPa."]}, "run_times": {"this_calculation": ["The learned potential PET-OMat, finite-difference Hessian to precondition DFT's relaxation, 2 runs (2 atoms): 1 s each on 4 vCPUs (AMD EPYC).", "VASP, LAK relaxation in a fixed cell for the elastic constants, 2 runs (2 atoms, 432 k-points, 1 step): 96 to 99 s each on 4 vCPUs (AMD EPYC).", "VASP, LAK single point for the elastic constants, 2 runs (2 atoms, 432 k-points, restarted until its stress was steady): 2.1 to 2.5 min each on 4 vCPUs (AMD EPYC).", "Together these used 32 vCPU-minutes."]}}